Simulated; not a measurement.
{"formula": "CaInGaSn", "space_group": "Pmmm", "property": "electric field gradients and quadrupole couplings", "method": {"name": "r²SCAN", "program": "dft", "known_error": "In our tests on 74 crystals, 83 quadrupole couplings of various elements lay typically 10% from the measured ones, and within 25% four times in five, though small ones can be far off."}, "notes": ["The gradients are for atoms at rest. Vzz is the tensor's principal value of largest size. A coupling is the size of eQVzz/h, for the isotope's tabulated quadrupole moment Q (Stone, IAEA, INDC(NDS)-0833, 2021).", "Spin–orbit coupling is left out, which can move the gradients at and beside In and Sn. In our tests it moved some heavy elements' by next to nothing, and Bi's in Bi₂Se₃ by over half.", "The remaining notes are on the crystal's structure and ground state.", "r²SCAN puts grey tin, the reference for Sn, about 0.1 eV per atom too far below white tin, the metal (against the real difference in Mehl et al., arXiv:2010.07168). So a metal's formation energy can be about 0.1 eV too high for each Sn atom, as our fit to measured intermetallics also finds, with a wide scatter. That changes its energy above the hull only where elemental Sn is a competing phase."], "caution": "Some of these results are doubtful; see the notes after them.", "structure": {"cell": {"a": 4.425, "b": 4.627, "c": 4.733}, "sites": [["Ca", "1a", 0, 0, 0], ["In", "1g", 0, 0.5, 0.5], ["Ga", "1f", 0.5, 0.5, 0], ["Sn", "1d", 0.5, 0, 0.5]], "relaxed_in": "r²SCAN", "starting_structure": "a calculated one from the Alexandria database"}, "values": {"sites": {"Ca": {"Vzz_1e21_V_per_m2": -0.45, "asymmetry": 0.09, "isotope": "43Ca", "quadrupole_coupling_size_MHz": 0.445, "highest_NQR_line_MHz": 0.095}, "In": {"Vzz_1e21_V_per_m2": 4.28, "asymmetry": 0.64, "isotope": "115In", "quadrupole_coupling_size_MHz": 79.9, "highest_NQR_line_MHz": 12.9}, "Ga": {"Vzz_1e21_V_per_m2": 4.45, "asymmetry": 0.67, "Vzz_axis": "along c", "isotope": "69Ga", "quadrupole_coupling_size_MHz": 18.4, "highest_NQR_line_MHz": 9.87}, "Sn": {"Vzz_1e21_V_per_m2": 14.6, "asymmetry": 0.24}}}, "ground_state": {"method": "r²SCAN", "program": "dft", "energy_above_hull_meV_per_atom": 109, "magnetic_order": "none"}, "notes_on_the_results": {"notes": ["By Löwdin's projections, Ga's p orbital along the axis of Vzz holds 0.55 electrons, and the two across it 0.70 each on average. These counts move charge from anions to cations, so they compare only between sites with like neighbours, and to about 0.03 electron. In our tests an imbalance of under 0.2 electron followed the gradient poorly.", "At Ca, In and Sn, a coarser mesh of k-points may change the gradient by up to a quarter, or by 0.04 × 10²¹ V/m² where it is small."]}, "run_times": {"this_property": ["r²SCAN single point with electric field gradients, 2 runs (4 atoms): 15 s (4,056 k-points) and 28 s (10,404 k-points) on 16 vCPUs (AMD EPYC).", "r²SCAN single point (4 atoms, 2,178 k-points): 44 s on 4 vCPUs (AMD EPYC).", "Together these used 14 vCPU-minutes."]}}